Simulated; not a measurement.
{"formula": "LaRhSiN", "space_group": "P4/nmm", "property": "relaxed structure and formation energy", "method": {"name": "r²SCAN", "program": "dft", "known_error": "On compounds other than oxides and halides in our tests, it missed measured formation enthalpies by 0.06 eV per atom and volumes by 1.6% on average. Its competing phases and elements may have used any of our builds. Put on one zero, their energies agreed within 0.13 meV per atom in nine of ten, but about one magnetic run in fifty ended in another state."}, "notes": ["A learned potential took the relaxation's first steps, and DFT finished it. No distortion of lower symmetry was looked for, except any that an order of spins or orbitals brings, so the crystal may be unstable against one.", "The hull is built from a list of measured and predicted phases of these elements, in the same method. Most of those were relaxed by a learned potential and then loosely by DFT, which in a few left the potential's cell as it was.", "In our tests the cohesive energies of 22 transition metals missed by 0.4 eV per atom on average, and a compound carries its elements' errors in proportion.", "The states at the Fermi level are averaged over about 0.1 eV.", "The formation energy is relative to double hcp La, fcc Rh, diamond Si and N₂ molecules.", "Our list of phases has no other structure of this formula, so none was compared."], "values": {"formation_energy_eV_per_atom": -1.408, "energy_above_hull_meV_per_atom": 0, "cohesive_energy_eV_per_atom": 6.12, "band_gap_eV": 0.0, "states_at_fermi_level_per_eV_per_atom": 0.33, "unenhanced_sommerfeld_coefficient_mJ_per_K2_per_mol_of_atoms": 0.78, "density_g_per_cm3": 7.17, "volume_Å3_per_atom": 16.43, "magnetic_order": "none", "dimensions_of_bonding": 3, "is_polar": false, "nearest_neighbours_Å": {"Si–N": 1.76, "Rh–Si": 2.36, "La–N": 2.43}, "neighbours": {"La": "5 N (1 at 2.43 and 4 at 2.83 Å), 4 Si at 3.22 Å, 4 Rh at 3.44 Å and 8 La (4 at 3.86 and 4 at 3.99 Å)", "Rh": "4 Si at 2.36 Å, 4 Rh at 2.82 Å and 4 La at 3.44 Å", "Si": "1 N at 1.76 Å, 4 Rh at 2.36 Å and 4 La at 3.22 Å", "N": "1 Si at 1.76 Å and 5 La (1 at 2.43 and 4 at 2.83 Å) [NSiLa₅ octahedron, uneven bonds, angles 86 to 94°]"}, "shortest_distances_of_other_pairs_Å": {"Si–Si": 3.78}, "lowest_mixture_of_other_formulas": [{"formula": "LaRh3Si2", "space_group": "Imma", "share_of_atoms": 0.409, "formation_energy_eV_per_atom": -1.118, "structure_is_from": "the Materials Project"}, {"formula": "La5Si3N9", "space_group": "Cmce", "share_of_atoms": 0.386, "formation_energy_eV_per_atom": -1.586, "structure_is_from": "the Materials Project"}, {"formula": "LaRh2Si2", "space_group": "I4/mmm", "share_of_atoms": 0.114, "formation_energy_eV_per_atom": -1.129, "structure_is_from": "the Materials Project"}, {"formula": "LaN", "space_group": "I4mm", "share_of_atoms": 0.091, "formation_energy_eV_per_atom": -1.531, "structure_is_from": "our own calculations"}], "energy_above_that_mixture_meV_per_atom": -70}, "structure": {"origin_choice": 2, "cell": {"a": 3.992, "c": 8.248}, "sites": [["La", "2c", 0.25, 0.25, 0.3402], ["Rh", "2a", 0.75, 0.25, 0], ["Si", "2c", 0.25, 0.25, 0.8478], ["N", "2c", 0.25, 0.25, 0.6348]], "relaxed_in": "r²SCAN", "before_relaxation": {"source": "a calculated one from the Alexandria database", "space_group": "P4/nmm", "origin_choice": 2, "cell": {"a": 4.017, "c": 8.264}, "sites": [["La", "2c", 0.25, 0.25, 0.3408], ["Rh", "2a", 0.75, 0.25, 0], ["Si", "2c", 0.25, 0.25, 0.846], ["N", "2c", 0.25, 0.25, 0.6325]]}}, "notes_on_the_results": {"notes": ["Through its 5 N, La shares edges with 8 La, and corners with 4 La (La–N–La 172°). That count leaves out Rh and Si.", "The LaN in the mixture lies 12 meV per atom below a measured form, which is in space group Fm-3m (COD 1537959).", "The relaxed crystal is itself among the listed phases, one from Alexandria.", "No lower state came from starting with parallel or opposed spins. The first, coarse run had moments, which died in the relaxation."]}, "run_times": {"relaxation_and_ground_state": ["The learned potential PET-MAD, first guess at the structure, which DFT may not use (8 atoms): 13 s on 4 vCPUs (AMD EPYC).", "r²SCAN single point, 9 runs (8 atoms): from 7 s (294 k-points, light settings) to 15 s (294 k-points, spin-polarised, light settings) on 4 vCPUs (AMD EPYC), summing to 89 s.", "r²SCAN single point, 3 runs (16 atoms, spin-polarised, light settings): from 7 s (147 k-points) to 13 s (192 k-points) on 16 vCPUs (AMD EPYC), summing to 29 s.", "r²SCAN relaxation, 2 runs (8 atoms, 294 k-points, spin-polarised, 6 steps): 6 to 10 s each on 16 vCPUs (AMD EPYC).", "r²SCAN single point with band energies (8 atoms, 384 k-points, bands at 164 k-points): 15 s on 4 vCPUs (AMD EPYC).", "Together these used 20 vCPU-minutes."]}}